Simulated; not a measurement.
{"material": "amorphous Al₂Zr₂O₇ on GaN", "family": "amorphous insulators on GaN and silicon carbide", "design": {"channel": "GaN", "host": "Zr", "guest": "Al", "share": 0.5, "nitrogen": 0}, "what": "one periodic stack of amorphous Al₂Zr₂O₇ and GaN(0001), with two interfaces", "formula": "Al20Ga120Zr20H18N120O79", "method": "Quenched from the melt with the learned potential PET-MAD, and partly relaxed in r²SCAN with the channel's inner planes held. The barriers use this stack's line-up, HSE06 edges for the channel, and dielectric-dependent PBE0 edges for the vibrating glass. The channel is two mirrored halves, whose backs are capped with hydrogen and face each other across a gap.", "check_against_measurements": {"summary": "Barriers for holes were compared with 18 photoemission values from three groups, mostly of simple oxides on GaN. A change of insulator within one group's values was 0.63 eV off, against 1.03 eV for predicting no change, but among the metal oxides alone it was hardly better than predicting no change. Barriers for electrons failed the same check (1.6 eV off, no better than no change), and oxynitrides, the interface's own dipole and the other properties are unchecked.", "properties": {"barrier for holes": {"bar": "missed, with an error in a change of 0.63 eV, where 0.5 was allowed and predicting no change gives 1.03", "least_change_taken_as_resolved": "0.65 eV"}}, "failed": {"barrier for electrons": "an error in a change of 1.63 eV, against a bar of 0.50 and 1.60 for predicting no change"}}, "known_limit": "Against 12 measured cases on GaN and SiC, ten of this method's conduction edges were within about 0.8 eV, as often high as low. MgO's was about 3 eV too low, and that of an oxide of Al and Ti 1.5 eV too high. So a change in the barrier for electrons between insulators was no better than predicting none.", "caveats": ["By our own rule, a cell is partly crystallised if its cations' strongest Bragg peak is over half a perfect crystal's. Glassy ones have 0.15 to 0.4 of it, and some lie between.", "The hybrid's gaps of these glasses can miss those of real films by about 2 eV either way. Silica's is 9.9 eV against a measured 8.9 (Afanas'ev and Stesmans, 2000), and MgO's barriers on GaN are 2.3 eV for holes and 0.1 for electrons, against a measured 1.2 and 2.8 (Supardan and colleagues, 2019)."], "against_photoemission": "This very pair wasn't compared. In the check's Al₂O₃ on GaN, the insulator's conduction edge over the channel's valence edge is 0.13 eV above the median of 3 series of measurements (whose values span 0.8 eV), and the barrier for holes is within 0.1 eV of the median of 2 series of measurements (whose values span 0.8 eV). In the check's Al₀.₆₄Ti₀.₃₆O₁.₆₈ on GaN, the insulator's conduction edge over the channel's valence edge is 1.55 eV above one group's measured value, and the barrier for holes is 0.66 eV above one group's measured value. In the check's ZrO₂ on GaN, the insulator's conduction edge over the channel's valence edge is 0.32 eV below one group's measured value, and the barrier for holes is 0.75 eV above one group's measured value. This design may miss by another amount.", "quench_ps": 13.8, "partly_crystallised": false, "strongest_bragg_peak_of_the_cations": 0.211, "barriers_ev": {"electrons": 2.034, "holes": 1.146}, "r2scan_gap_at_one_k_point_ev": 2.305, "largest_force_left_ev_angstrom": 0.13, "structure_from_learned_potential": {"lattice_angstrom": [[9.567, 5.524, 0.0], [-9.567, 5.524, 0.0], [0.0, 0.0, 45.337]], "sites_fractional": [["Ga", 0.9994, 0.4965, 0.6208], ["Ga", 0.1756, 0.8344, 0.617], ["Ga", 0.0025, 0.0012, 0.6188], ["Ga", 0.1691, 0.3306, 0.6184], ["Ga", 0.3282, 0.6598, 0.6178], ["Ga", 0.3362, 0.1672, 0.6192], ["Ga", 0.5056, 0.5026, 0.62], ["Ga", 0.6643, 0.8316, 0.6169], ["Ga", 0.5033, 0.0021, 0.6187], ["Ga", 0.668, 0.3355, 0.6204], ["Ga", 0.8438, 0.6762, 0.6207], ["Ga", 0.8366, 0.1635, 0.6185], ["N", 0.1637, 0.6609, 0.6041], ["N", 0.3395, 0.0033, 0.604], ["N", 0.1682, 0.1658, 0.6042], ["N", 0.3374, 0.4967, 0.6044], ["N", 0.4957, 0.8311, 0.6048], ["N", 0.503, 0.3354, 0.6054], ["N", 0.6726, 0.6679, 0.6051], ["N", 0.8339, 0.9964, 0.6041], ["N", 0.6708, 0.1698, 0.6053], ["N", 0.8361, 0.5032, 0.6066], ["N", 0.0087, 0.8388, 0.6043], ["N", 0.0018, 0.332, 0.6051], ["Ga", 0.1657, 0.6652, 0.5615], ["Ga", 0.3342, 0.0009, 0.5614], ["Ga", 0.1669, 0.1664, 0.5616], ["Ga", 0.3342, 0.4991, 0.5616], ["Ga", 0.499, 0.8332, 0.5615], ["Ga", 0.5005, 0.3337, 0.5622], ["Ga", 0.6677, 0.6662, 0.5619], ["Ga", 0.8339, 0.9998, 0.5613], ["Ga", 0.6672, 0.1676, 0.5621], ["Ga", 0.834, 0.5007, 0.5628], ["Ga", 0.0007, 0.834, 0.5616], ["Ga", 0.0004, 0.3336, 0.562], ["N", 0.0, 0.5, 0.5475], ["N", 0.1667, 0.8333, 0.5475], ["N", 0.0, 0.0, 0.5475], ["N", 0.1667, 0.3333, 0.5475], ["N", 0.3333, 0.6667, 0.5475], ["N", 0.3333, 0.1667, 0.5475], ["N", 0.5, 0.5, 0.5475], ["N", 0.6667, 0.8333, 0.5475], ["N", 0.5, 0.0, 0.5475], ["N", 0.6667, 0.3333, 0.5475], ["N", 0.8333, 0.6667, 0.5475], ["N", 0.8333, 0.1667, 0.5475], ["Ga", 0.0, 0.5, 0.5043], ["Ga", 0.1667, 0.8333, 0.5043], ["Ga", 0.0, 0.0, 0.5043], ["Ga", 0.1667, 0.3333, 0.5043], ["Ga", 0.3333, 0.6667, 0.5043], ["Ga", 0.3333, 0.1667, 0.5043], ["Ga", 0.5, 0.5, 0.5043], ["Ga", 0.6667, 0.8333, 0.5043], ["Ga", 0.5, 0.0, 0.5043], ["Ga", 0.6667, 0.3333, 0.5043], ["Ga", 0.8333, 0.6667, 0.5043], ["Ga", 0.8333, 0.1667, 0.5043], ["N", 0.1667, 0.6667, 0.4902], ["N", 0.3333, 1.0, 0.4902], ["N", 0.1667, 0.1667, 0.4902], ["N", 0.3333, 0.5, 0.4902], ["N", 0.5, 0.8333, 0.4902], ["N", 0.5, 0.3333, 0.4902], ["N", 0.6667, 0.6667, 0.4902], ["N", 0.8333, 1.0, 0.4902], ["N", 0.6667, 0.1667, 0.4902], ["N", 0.8333, 0.5, 0.4902], ["N", 0.0, 0.8333, 0.4902], ["N", 1.0, 0.3333, 0.4902], ["Ga", 0.1667, 0.6667, 0.447], ["Ga", 0.3333, 1.0, 0.447], ["Ga", 0.1667, 0.1667, 0.447], ["Ga", 0.3333, 0.5, 0.447], ["Ga", 0.5, 0.8333, 0.447], ["Ga", 0.5, 0.3333, 0.447], ["Ga", 0.6667, 0.6667, 0.447], ["Ga", 0.8333, 1.0, 0.447], ["Ga", 0.6667, 0.1667, 0.447], ["Ga", 0.8333, 0.5, 0.447], ["Ga", 0.0, 0.8333, 0.447], ["Ga", 1.0, 0.3333, 0.447], ["N", 0.0, 0.5, 0.4329], ["N", 0.1667, 0.8333, 0.4329], ["N", 0.0, 0.0, 0.4329], ["N", 0.1667, 0.3333, 0.4329], ["N", 0.3333, 0.6667, 0.4329], ["N", 0.3333, 0.1667, 0.4329], ["N", 0.5, 0.5, 0.4329], ["N", 0.6667, 0.8333, 0.4329], ["N", 0.5, 0.0, 0.4329], ["N", 0.6667, 0.3333, 0.4329], ["N", 0.8333, 0.6667, 0.4329], ["N", 0.8333, 0.1667, 0.4329], ["Ga", 0.0, 0.5, 0.3897], ["Ga", 0.1667, 0.8333, 0.3897], ["Ga", 0.0, 0.0, 0.3897], ["Ga", 0.1667, 0.3333, 0.3897], ["Ga", 0.3333, 0.6667, 0.3897], ["Ga", 0.3333, 0.1667, 0.3897], ["Ga", 0.5, 0.5, 0.3897], ["Ga", 0.6667, 0.8333, 0.3897], ["Ga", 0.5, 0.0, 0.3897], ["Ga", 0.6667, 0.3333, 0.3897], ["Ga", 0.8333, 0.6667, 0.3897], ["Ga", 0.8333, 0.1667, 0.3897], ["N", 0.1667, 0.6667, 0.3756], ["N", 0.3333, 1.0, 0.3756], ["N", 0.1667, 0.1667, 0.3756], ["N", 0.3333, 0.5, 0.3756], ["N", 0.5, 0.8333, 0.3756], ["N", 0.5, 0.3333, 0.3756], ["N", 0.6667, 0.6667, 0.3756], ["N", 0.8333, 1.0, 0.3756], ["N", 0.6667, 0.1667, 0.3756], ["N", 0.8333, 0.5, 0.3756], ["N", 0.0, 0.8333, 0.3756], ["N", 1.0, 0.3333, 0.3756], ["H", 0.3333, 1.0, 0.3531], ["H", 0.1667, 0.1667, 0.3531], ["H", 0.3333, 0.5, 0.3531], ["H", 0.5, 0.8333, 0.3531], ["H", 0.6667, 0.6667, 0.3531], ["H", 0.6667, 0.1667, 0.3531], ["H", 0.8333, 0.5, 0.3531], ["H", 0.0, 0.8333, 0.3531], ["H", 1.0, 0.3333, 0.3531], ["Ga", 0.9923, 0.495, 0.0015], ["Ga", 0.1733, 0.8387, 0.9983], ["Ga", 0.0082, 0.0039, 0.9984], ["Ga", 0.1655, 0.334, 0.0007], ["Ga", 0.3357, 0.6679, 0.0058], ["Ga", 0.3347, 0.1706, 0.0013], ["Ga", 0.5051, 0.5007, 0.9997], ["Ga", 0.671, 0.8342, 0.9978], ["Ga", 0.504, 0.0061, 0.9989], ["Ga", 0.6649, 0.3348, 0.9996], ["Ga", 0.8374, 0.671, 0.0003], ["Ga", 0.8338, 0.1671, 0.0014], ["N", 0.166, 0.666, 0.0127], ["N", 0.3365, 0.0025, 0.0138], ["N", 0.1681, 0.1689, 0.0154], ["N", 0.3378, 0.5023, 0.0139], ["N", 0.5039, 0.8361, 0.013], ["N", 0.5016, 0.3355, 0.0152], ["N", 0.6691, 0.6704, 0.0139], ["N", 0.8367, 0.9992, 0.0128], ["N", 0.6669, 0.169, 0.0149], ["N", 0.8304, 0.5024, 0.0147], ["N", 0.0064, 0.836, 0.0138], ["N", 0.9994, 0.3336, 0.0154], ["Ga", 0.1652, 0.667, 0.0575], ["Ga", 0.3338, 0.0004, 0.0569], ["Ga", 0.1665, 0.1662, 0.0575], ["Ga", 0.3341, 0.4987, 0.0577], ["Ga", 0.5026, 0.8356, 0.0573], ["Ga", 0.5006, 0.3335, 0.0575], ["Ga", 0.6671, 0.6674, 0.0569], ["Ga", 0.8344, 0.9996, 0.0565], ["Ga", 0.6665, 0.1674, 0.0573], ["Ga", 0.8319, 0.5001, 0.0574], ["Ga", 0.0011, 0.8342, 0.0568], ["Ga", 0.9999, 0.3329, 0.0578], ["N", 0.0, 0.5, 0.0714], ["N", 0.1667, 0.8333, 0.0714], ["N", 0.0, 0.0, 0.0714], ["N", 0.1667, 0.3333, 0.0714], ["N", 0.3333, 0.6667, 0.0714], ["N", 0.3333, 0.1667, 0.0714], ["N", 0.5, 0.5, 0.0714], ["N", 0.6667, 0.8333, 0.0714], ["N", 0.5, 0.0, 0.0714], ["N", 0.6667, 0.3333, 0.0714], ["N", 0.8333, 0.6667, 0.0714], ["N", 0.8333, 0.1667, 0.0714], ["Ga", 0.0, 0.5, 0.1146], ["Ga", 0.1667, 0.8333, 0.1146], ["Ga", 0.0, 0.0, 0.1146], ["Ga", 0.1667, 0.3333, 0.1146], ["Ga", 0.3333, 0.6667, 0.1146], ["Ga", 0.3333, 0.1667, 0.1146], ["Ga", 0.5, 0.5, 0.1146], ["Ga", 0.6667, 0.8333, 0.1146], ["Ga", 0.5, 0.0, 0.1146], ["Ga", 0.6667, 0.3333, 0.1146], ["Ga", 0.8333, 0.6667, 0.1146], ["Ga", 0.8333, 0.1667, 0.1146], ["N", 0.1667, 0.6667, 0.1287], ["N", 0.3333, 1.0, 0.1287], ["N", 0.1667, 0.1667, 0.1287], ["N", 0.3333, 0.5, 0.1287], ["N", 0.5, 0.8333, 0.1287], ["N", 0.5, 0.3333, 0.1287], ["N", 0.6667, 0.6667, 0.1287], ["N", 0.8333, 1.0, 0.1287], ["N", 0.6667, 0.1667, 0.1287], ["N", 0.8333, 0.5, 0.1287], ["N", 0.0, 0.8333, 0.1287], ["N", 1.0, 0.3333, 0.1287], ["Ga", 0.1667, 0.6667, 0.1719], ["Ga", 0.3333, 1.0, 0.1719], ["Ga", 0.1667, 0.1667, 0.1719], ["Ga", 0.3333, 0.5, 0.1719], ["Ga", 0.5, 0.8333, 0.1719], ["Ga", 0.5, 0.3333, 0.1719], ["Ga", 0.6667, 0.6667, 0.1719], ["Ga", 0.8333, 1.0, 0.1719], ["Ga", 0.6667, 0.1667, 0.1719], ["Ga", 0.8333, 0.5, 0.1719], ["Ga", 0.0, 0.8333, 0.1719], ["Ga", 1.0, 0.3333, 0.1719], ["N", 0.0, 0.5, 0.186], ["N", 0.1667, 0.8333, 0.186], ["N", 0.0, 0.0, 0.186], ["N", 0.1667, 0.3333, 0.186], ["N", 0.3333, 0.6667, 0.186], ["N", 0.3333, 0.1667, 0.186], ["N", 0.5, 0.5, 0.186], ["N", 0.6667, 0.8333, 0.186], ["N", 0.5, 0.0, 0.186], ["N", 0.6667, 0.3333, 0.186], ["N", 0.8333, 0.6667, 0.186], ["N", 0.8333, 0.1667, 0.186], ["Ga", 0.0, 0.5, 0.2291], ["Ga", 0.1667, 0.8333, 0.2291], ["Ga", 0.0, 0.0, 0.2291], ["Ga", 0.1667, 0.3333, 0.2291], ["Ga", 0.3333, 0.6667, 0.2291], ["Ga", 0.3333, 0.1667, 0.2291], ["Ga", 0.5, 0.5, 0.2291], ["Ga", 0.6667, 0.8333, 0.2291], ["Ga", 0.5, 0.0, 0.2291], ["Ga", 0.6667, 0.3333, 0.2291], ["Ga", 0.8333, 0.6667, 0.2291], ["Ga", 0.8333, 0.1667, 0.2291], ["N", 0.1667, 0.6667, 0.2433], ["N", 0.3333, 1.0, 0.2433], ["N", 0.1667, 0.1667, 0.2433], ["N", 0.3333, 0.5, 0.2433], ["N", 0.5, 0.8333, 0.2433], ["N", 0.5, 0.3333, 0.2433], ["N", 0.6667, 0.6667, 0.2433], ["N", 0.8333, 1.0, 0.2433], ["N", 0.6667, 0.1667, 0.2433], ["N", 0.8333, 0.5, 0.2433], ["N", 0.0, 0.8333, 0.2433], ["N", 1.0, 0.3333, 0.2433], ["H", 0.3333, 1.0, 0.2658], ["H", 0.1667, 0.1667, 0.2658], ["H", 0.3333, 0.5, 0.2658], ["H", 0.5, 0.8333, 0.2658], ["H", 0.6667, 0.6667, 0.2658], ["H", 0.6667, 0.1667, 0.2658], ["H", 0.8333, 0.5, 0.2658], ["H", 0.0, 0.8333, 0.2658], ["H", 1.0, 0.3333, 0.2658], ["O", 0.4591, 0.3318, 0.8646], ["Al", 0.4985, 0.3299, 0.9394], ["O", 0.6488, 0.2256, 0.7721], ["O", 0.0786, 0.6159, 0.7707], ["O", 0.5362, 0.5284, 0.6612], ["O", 0.9506, 0.4651, 0.962], ["O", 0.8882, 0.7238, 0.6597], ["O", 0.5406, 0.5006, 0.9599], ["O", 0.5132, 0.9054, 0.9066], ["O", 0.6072, 0.2172, 0.8392], ["O", 0.0275, 0.283, 0.8602], ["O", 0.3527, 0.3293, 0.9161], ["Zr", 0.2516, 0.1554, 0.8846], ["Al", 0.9909, 0.6142, 0.8719], ["Zr", 0.0933, 0.5376, 0.9271], ["O", 0.2274, 0.1061, 0.7693], ["O", 0.4481, 0.3285, 0.804], ["O", 0.6162, 0.4608, 0.9096], ["Al", 0.1718, 0.1604, 0.6745], ["Al", 0.171, 0.4639, 0.6776], ["O", 0.3501, 0.6828, 0.7611], ["Al", 0.274, 0.2577, 0.788], ["O", 0.8249, 0.4673, 0.8717], ["Zr", 0.1208, 0.9884, 0.7365], ["O", 0.8541, 0.8028, 0.9058], ["O", 0.2676, 0.8473, 0.8027], ["Al", 0.5139, 0.4959, 0.7842], ["Zr", 0.7191, 0.8571, 0.8077], ["Al", 0.9396, 0.4916, 0.6974], ["O", 0.1994, 0.8256, 0.657], ["Zr", 0.6388, 0.3341, 0.7375], ["O", 0.1651, 0.2494, 0.8151], ["Al", 0.9189, 0.8669, 0.8684], ["O", 0.5757, 0.9207, 0.8053], ["O", 0.9645, 0.3374, 0.9177], ["O", 0.0409, 0.0449, 0.8593], ["O", 0.8502, 0.0788, 0.8147], ["O", 0.6572, 0.3267, 0.9586], ["O", 0.2767, 0.8362, 0.8911], ["Zr", 0.6911, 0.1587, 0.6863], ["O", 0.787, 0.8079, 0.8425], ["O", 0.8166, 0.1279, 0.6584], ["O", 0.3803, 0.7913, 0.7022], ["O", 0.6704, 0.8293, 0.9557], ["Al", 0.0486, 0.7918, 0.6779], ["O", 0.0535, 0.0193, 0.9588], ["O", 0.3295, 0.4994, 0.7048], ["O", 0.7534, 0.5265, 0.7091], ["O", 0.1625, 0.3141, 0.6601], ["O", 0.8003, 0.3306, 0.7135], ["Al", 0.0427, 0.5263, 0.8054], ["Al", 0.1414, 0.7975, 0.7749], ["O", 0.5049, 0.9957, 0.9587], ["Al", 0.4551, 0.4649, 0.8895], ["O", 0.3658, 0.7691, 0.8475], ["O", 0.006, 0.471, 0.6614], ["Al", 0.0129, 0.1533, 0.834], ["Zr", 0.2276, 0.8491, 0.8469], ["O", 0.8021, 0.1617, 0.9616], ["O", 0.6559, 0.5121, 0.7629], ["O", 0.004, 0.0268, 0.6603], ["Zr", 0.4855, 0.6777, 0.686], ["Zr", 0.8094, 0.9407, 0.6856], ["O", 0.2373, 0.871, 0.7407], ["Al", 0.6122, 0.4478, 0.6822], ["O", 0.6644, 0.3415, 0.6616], ["Zr", 0.7238, 0.1814, 0.8067], ["O", 0.0032, 0.6481, 0.9138], ["Al", 0.9729, 0.2084, 0.8964], ["Al", 0.3359, 0.3617, 0.7234], ["O", 0.5195, 0.1306, 0.713], ["Al", 0.4541, 0.2304, 0.8335], ["Zr", 0.6848, 0.0027, 0.9307], ["O", 0.3436, 0.2002, 0.9611], ["O", 0.5227, 0.6408, 0.8038], ["Zr", 0.2162, 0.6667, 0.7315], ["O", 0.0913, 0.4787, 0.7113], ["O", 0.8946, 0.3587, 0.807], ["O", 0.2962, 0.6451, 0.931], ["O", 0.1681, 0.9614, 0.6948], ["O", 0.3194, 0.1652, 0.659], ["O", 0.355, 0.4, 0.7619], ["Zr", 0.0219, 0.8317, 0.9321], ["O", 0.659, 0.7317, 0.71], ["O", 0.7271, 0.0266, 0.7094], ["Zr", 0.3582, 0.962, 0.6914], ["O", 0.0355, 0.7996, 0.8679], ["O", 0.4509, 0.1673, 0.9091], ["O", 0.1638, 0.3308, 0.9615], ["O", 0.1902, 0.8413, 0.9572], ["O", 0.0315, 0.6733, 0.706], ["O", 0.3294, 0.4976, 0.8707], ["Zr", 0.3785, 0.7068, 0.89], ["Zr", 0.6795, 0.6648, 0.9317], ["O", 0.5379, 0.6493, 0.9012], ["O", 0.198, 0.5272, 0.8172], ["O", 0.0488, 0.6442, 0.833], ["O", 0.7511, 0.803, 0.7691], ["O", 0.3092, 0.6096, 0.6571], ["O", 0.9985, 0.8168, 0.764], ["O", 0.1893, 0.1971, 0.7134], ["O", 0.3101, 0.0698, 0.8466], ["O", 0.8212, 0.0474, 0.9001], ["O", 0.9237, 0.9023, 0.7168], ["Al", 0.1878, 0.204, 0.9443], ["O", 0.8519, 0.7056, 0.9599], ["Zr", 0.3671, 0.9689, 0.9252], ["Zr", 0.3895, 0.7262, 0.8032], ["Zr", 0.7968, 0.7088, 0.7388], ["O", 0.1314, 0.5588, 0.8797], ["O", 0.1063, 0.1808, 0.9089], ["O", 0.5095, 0.0209, 0.66], ["Zr", 0.6495, 0.3145, 0.8835], ["Al", 0.8095, 0.3091, 0.9432], ["O", 0.1909, 0.9983, 0.9121], ["Al", 0.1709, 0.4554, 0.8534], ["O", 0.7045, 0.2134, 0.9119], ["O", 0.642, 0.8251, 0.6578], ["O", 0.4903, 0.3604, 0.7125]]}, "structure_after_r2scan": {"lattice_angstrom": [[9.567, 5.524, 0.0], [-9.567, 5.524, 0.0], [0.0, 0.0, 45.337]], "sites_fractional": [["Ga", 0.9993, 0.4946, 0.6203], ["Ga", 0.1728, 0.8331, 0.6167], ["Ga", 0.9998, 0.9999, 0.6188], ["Ga", 0.1686, 0.3292, 0.6183], ["Ga", 0.3269, 0.6591, 0.6174], ["Ga", 0.3344, 0.1643, 0.6193], ["Ga", 0.5039, 0.5028, 0.6201], ["Ga", 0.6633, 0.831, 0.617], ["Ga", 0.5025, 0.002, 0.6181], ["Ga", 0.6664, 0.3362, 0.6206], ["Ga", 0.8419, 0.6743, 0.6203], ["Ga", 0.835, 0.1635, 0.6187], ["N", 0.1625, 0.6602, 0.604], ["N", 0.3378, 0.0016, 0.6038], ["N", 0.1673, 0.1641, 0.6044], ["N", 0.3361, 0.4961, 0.6043], ["N", 0.495, 0.8306, 0.6047], ["N", 0.5003, 0.3343, 0.6057], ["N", 0.6712, 0.6674, 0.605], ["N", 0.8321, 0.9964, 0.6042], ["N", 0.6699, 0.1706, 0.6053], ["N", 0.8355, 0.5018, 0.6065], ["N", 0.0066, 0.8382, 0.6042], ["N", 0.0015, 0.3302, 0.6049], ["Ga", 0.1655, 0.6652, 0.5613], ["Ga", 0.334, 0.0007, 0.5613], ["Ga", 0.1668, 0.1662, 0.5617], ["Ga", 0.334, 0.4989, 0.5616], ["Ga", 0.4989, 0.8331, 0.5615], ["Ga", 0.5001, 0.3336, 0.5623], ["Ga", 0.6675, 0.6662, 0.5619], ["Ga", 0.8337, 0.9998, 0.5614], ["Ga", 0.6673, 0.168, 0.562], ["Ga", 0.8339, 0.5004, 0.5627], ["Ga", 0.0005, 0.8341, 0.5616], ["Ga", 0.0003, 0.3333, 0.5619], ["N", 0.0, 0.5, 0.5475], ["N", 0.1667, 0.8333, 0.5475], ["N", 0.0, 0.0, 0.5475], ["N", 0.1667, 0.3333, 0.5475], ["N", 0.3333, 0.6667, 0.5475], ["N", 0.3333, 0.1667, 0.5475], ["N", 0.5, 0.5, 0.5475], ["N", 0.6667, 0.8333, 0.5475], ["N", 0.5, 0.0, 0.5475], ["N", 0.6667, 0.3333, 0.5475], ["N", 0.8333, 0.6667, 0.5475], ["N", 0.8333, 0.1667, 0.5475], ["Ga", 0.0, 0.5, 0.5043], ["Ga", 0.1667, 0.8333, 0.5043], ["Ga", 0.0, 0.0, 0.5043], ["Ga", 0.1667, 0.3333, 0.5043], ["Ga", 0.3333, 0.6667, 0.5043], ["Ga", 0.3333, 0.1667, 0.5043], ["Ga", 0.5, 0.5, 0.5043], ["Ga", 0.6667, 0.8333, 0.5043], ["Ga", 0.5, 0.0, 0.5043], ["Ga", 0.6667, 0.3333, 0.5043], ["Ga", 0.8333, 0.6667, 0.5043], ["Ga", 0.8333, 0.1667, 0.5043], ["N", 0.1667, 0.6667, 0.4902], ["N", 0.3333, 1.0, 0.4902], ["N", 0.1667, 0.1667, 0.4902], ["N", 0.3333, 0.5, 0.4902], ["N", 0.5, 0.8333, 0.4902], ["N", 0.5, 0.3333, 0.4902], ["N", 0.6667, 0.6667, 0.4902], ["N", 0.8333, 1.0, 0.4902], ["N", 0.6667, 0.1667, 0.4902], ["N", 0.8333, 0.5, 0.4902], ["N", 0.0, 0.8333, 0.4902], ["N", 1.0, 0.3333, 0.4902], ["Ga", 0.1667, 0.6667, 0.447], ["Ga", 0.3333, 1.0, 0.447], ["Ga", 0.1667, 0.1667, 0.447], ["Ga", 0.3333, 0.5, 0.447], ["Ga", 0.5, 0.8333, 0.447], ["Ga", 0.5, 0.3333, 0.447], ["Ga", 0.6667, 0.6667, 0.447], ["Ga", 0.8333, 1.0, 0.447], ["Ga", 0.6667, 0.1667, 0.447], ["Ga", 0.8333, 0.5, 0.447], ["Ga", 0.0, 0.8333, 0.447], ["Ga", 1.0, 0.3333, 0.447], ["N", 0.0, 0.5, 0.4329], ["N", 0.1667, 0.8333, 0.4329], ["N", 0.0, 0.0, 0.4329], ["N", 0.1667, 0.3333, 0.4329], ["N", 0.3333, 0.6667, 0.4329], ["N", 0.3333, 0.1667, 0.4329], ["N", 0.5, 0.5, 0.4329], ["N", 0.6667, 0.8333, 0.4329], ["N", 0.5, 0.0, 0.4329], ["N", 0.6667, 0.3333, 0.4329], ["N", 0.8333, 0.6667, 0.4329], ["N", 0.8333, 0.1667, 0.4329], ["Ga", 0.0, 0.5, 0.3897], ["Ga", 0.1667, 0.8333, 0.3897], ["Ga", 0.0, 0.0, 0.3897], ["Ga", 0.1667, 0.3333, 0.3897], ["Ga", 0.3333, 0.6667, 0.3897], ["Ga", 0.3333, 0.1667, 0.3897], ["Ga", 0.5, 0.5, 0.3897], ["Ga", 0.6667, 0.8333, 0.3897], ["Ga", 0.5, 0.0, 0.3897], ["Ga", 0.6667, 0.3333, 0.3897], ["Ga", 0.8333, 0.6667, 0.3897], ["Ga", 0.8333, 0.1667, 0.3897], ["N", 0.1667, 0.6667, 0.3756], ["N", 0.3333, 1.0, 0.3756], ["N", 0.1667, 0.1667, 0.3756], ["N", 0.3333, 0.5, 0.3756], ["N", 0.5, 0.8333, 0.3756], ["N", 0.5, 0.3333, 0.3756], ["N", 0.6667, 0.6667, 0.3756], ["N", 0.8333, 1.0, 0.3756], ["N", 0.6667, 0.1667, 0.3756], ["N", 0.8333, 0.5, 0.3756], ["N", 0.0, 0.8333, 0.3756], ["N", 1.0, 0.3333, 0.3756], ["H", 0.3333, 1.0, 0.3531], ["H", 0.1667, 0.1667, 0.3531], ["H", 0.3333, 0.5, 0.3531], ["H", 0.5, 0.8333, 0.3531], ["H", 0.6667, 0.6667, 0.3531], ["H", 0.6667, 0.1667, 0.3531], ["H", 0.8333, 0.5, 0.3531], ["H", 0.0, 0.8333, 0.3531], ["H", 1.0, 0.3333, 0.3531], ["Ga", 0.9886, 0.4936, 0.0015], ["Ga", 0.1695, 0.8373, 0.9982], ["Ga", 0.005, 0.0035, 0.9985], ["Ga", 0.1623, 0.3333, 0.0008], ["Ga", 0.3331, 0.6672, 0.0048], ["Ga", 0.3312, 0.17, 0.0014], ["Ga", 0.5018, 0.4995, 0.9998], ["Ga", 0.6672, 0.8331, 0.9977], ["Ga", 0.5007, 0.0054, 0.9988], ["Ga", 0.6616, 0.3342, 0.9993], ["Ga", 0.8338, 0.6705, 0.0003], ["Ga", 0.8306, 0.1664, 0.0009], ["N", 0.1632, 0.6648, 0.0125], ["N", 0.3332, 0.0014, 0.0137], ["N", 0.1651, 0.1682, 0.0155], ["N", 0.335, 0.5018, 0.0138], ["N", 0.501, 0.8356, 0.013], ["N", 0.4989, 0.3346, 0.0152], ["N", 0.6659, 0.6697, 0.0139], ["N", 0.8334, 0.9986, 0.0126], ["N", 0.6642, 0.1687, 0.0147], ["N", 0.827, 0.5018, 0.0147], ["N", 0.0034, 0.8353, 0.0137], ["N", 0.9958, 0.3325, 0.0153], ["Ga", 0.165, 0.6668, 0.0573], ["Ga", 0.3334, 0.0004, 0.0568], ["Ga", 0.1661, 0.1662, 0.0575], ["Ga", 0.3338, 0.4989, 0.0575], ["Ga", 0.5021, 0.8353, 0.0571], ["Ga", 0.5004, 0.3334, 0.0575], ["Ga", 0.6668, 0.6674, 0.0568], ["Ga", 0.8339, 0.9997, 0.0564], ["Ga", 0.6662, 0.1675, 0.0571], ["Ga", 0.8313, 0.5, 0.0573], ["Ga", 0.0007, 0.8341, 0.0567], ["Ga", 0.9993, 0.3326, 0.0577], ["N", 0.0, 0.5, 0.0714], ["N", 0.1667, 0.8333, 0.0714], ["N", 0.0, 0.0, 0.0714], ["N", 0.1667, 0.3333, 0.0714], ["N", 0.3333, 0.6667, 0.0714], ["N", 0.3333, 0.1667, 0.0714], ["N", 0.5, 0.5, 0.0714], ["N", 0.6667, 0.8333, 0.0714], ["N", 0.5, 0.0, 0.0714], ["N", 0.6667, 0.3333, 0.0714], ["N", 0.8333, 0.6667, 0.0714], ["N", 0.8333, 0.1667, 0.0714], ["Ga", 0.0, 0.5, 0.1146], ["Ga", 0.1667, 0.8333, 0.1146], ["Ga", 0.0, 0.0, 0.1146], ["Ga", 0.1667, 0.3333, 0.1146], ["Ga", 0.3333, 0.6667, 0.1146], ["Ga", 0.3333, 0.1667, 0.1146], ["Ga", 0.5, 0.5, 0.1146], ["Ga", 0.6667, 0.8333, 0.1146], ["Ga", 0.5, 0.0, 0.1146], ["Ga", 0.6667, 0.3333, 0.1146], ["Ga", 0.8333, 0.6667, 0.1146], ["Ga", 0.8333, 0.1667, 0.1146], ["N", 0.1667, 0.6667, 0.1287], ["N", 0.3333, 1.0, 0.1287], ["N", 0.1667, 0.1667, 0.1287], ["N", 0.3333, 0.5, 0.1287], ["N", 0.5, 0.8333, 0.1287], ["N", 0.5, 0.3333, 0.1287], ["N", 0.6667, 0.6667, 0.1287], ["N", 0.8333, 1.0, 0.1287], ["N", 0.6667, 0.1667, 0.1287], ["N", 0.8333, 0.5, 0.1287], ["N", 0.0, 0.8333, 0.1287], ["N", 1.0, 0.3333, 0.1287], ["Ga", 0.1667, 0.6667, 0.1719], ["Ga", 0.3333, 1.0, 0.1719], ["Ga", 0.1667, 0.1667, 0.1719], ["Ga", 0.3333, 0.5, 0.1719], ["Ga", 0.5, 0.8333, 0.1719], ["Ga", 0.5, 0.3333, 0.1719], ["Ga", 0.6667, 0.6667, 0.1719], ["Ga", 0.8333, 1.0, 0.1719], ["Ga", 0.6667, 0.1667, 0.1719], ["Ga", 0.8333, 0.5, 0.1719], ["Ga", 0.0, 0.8333, 0.1719], ["Ga", 1.0, 0.3333, 0.1719], ["N", 0.0, 0.5, 0.186], ["N", 0.1667, 0.8333, 0.186], ["N", 0.0, 0.0, 0.186], ["N", 0.1667, 0.3333, 0.186], ["N", 0.3333, 0.6667, 0.186], ["N", 0.3333, 0.1667, 0.186], ["N", 0.5, 0.5, 0.186], ["N", 0.6667, 0.8333, 0.186], ["N", 0.5, 0.0, 0.186], ["N", 0.6667, 0.3333, 0.186], ["N", 0.8333, 0.6667, 0.186], ["N", 0.8333, 0.1667, 0.186], ["Ga", 0.0, 0.5, 0.2291], ["Ga", 0.1667, 0.8333, 0.2291], ["Ga", 0.0, 0.0, 0.2291], ["Ga", 0.1667, 0.3333, 0.2291], ["Ga", 0.3333, 0.6667, 0.2291], ["Ga", 0.3333, 0.1667, 0.2291], ["Ga", 0.5, 0.5, 0.2291], ["Ga", 0.6667, 0.8333, 0.2291], ["Ga", 0.5, 0.0, 0.2291], ["Ga", 0.6667, 0.3333, 0.2291], ["Ga", 0.8333, 0.6667, 0.2291], ["Ga", 0.8333, 0.1667, 0.2291], ["N", 0.1667, 0.6667, 0.2433], ["N", 0.3333, 1.0, 0.2433], ["N", 0.1667, 0.1667, 0.2433], ["N", 0.3333, 0.5, 0.2433], ["N", 0.5, 0.8333, 0.2433], ["N", 0.5, 0.3333, 0.2433], ["N", 0.6667, 0.6667, 0.2433], ["N", 0.8333, 1.0, 0.2433], ["N", 0.6667, 0.1667, 0.2433], ["N", 0.8333, 0.5, 0.2433], ["N", 0.0, 0.8333, 0.2433], ["N", 1.0, 0.3333, 0.2433], ["H", 0.3333, 1.0, 0.2658], ["H", 0.1667, 0.1667, 0.2658], ["H", 0.3333, 0.5, 0.2658], ["H", 0.5, 0.8333, 0.2658], ["H", 0.6667, 0.6667, 0.2658], ["H", 0.6667, 0.1667, 0.2658], ["H", 0.8333, 0.5, 0.2658], ["H", 0.0, 0.8333, 0.2658], ["H", 1.0, 0.3333, 0.2658], ["O", 0.4395, 0.3255, 0.8649], ["Al", 0.4878, 0.3247, 0.9394], ["O", 0.6394, 0.2297, 0.7721], ["O", 0.0632, 0.6055, 0.7711], ["O", 0.5315, 0.5309, 0.6611], ["O", 0.9409, 0.4616, 0.9623], ["O", 0.8828, 0.7162, 0.6594], ["O", 0.5318, 0.4967, 0.96], ["O", 0.502, 0.9039, 0.9063], ["O", 0.5902, 0.2137, 0.8394], ["O", 0.0149, 0.2807, 0.8606], ["O", 0.3384, 0.3243, 0.9167], ["Zr", 0.2352, 0.1513, 0.8844], ["Al", 0.9753, 0.6107, 0.8724], ["Zr", 0.0813, 0.539, 0.9275], ["O", 0.2127, 0.1, 0.7697], ["O", 0.4288, 0.3236, 0.8047], ["O", 0.6017, 0.4564, 0.9093], ["Al", 0.1669, 0.1521, 0.6748], ["Al", 0.1757, 0.4611, 0.6776], ["O", 0.3409, 0.6796, 0.7612], ["Al", 0.2568, 0.2518, 0.7877], ["O", 0.8105, 0.4628, 0.8722], ["Zr", 0.1074, 0.9814, 0.737], ["O", 0.8421, 0.8016, 0.9061], ["O", 0.2477, 0.8382, 0.8031], ["Al", 0.4968, 0.4913, 0.7853], ["Zr", 0.7007, 0.8528, 0.8092], ["Al", 0.9489, 0.4845, 0.6966], ["O", 0.1932, 0.8246, 0.6565], ["Zr", 0.6327, 0.3415, 0.7378], ["O", 0.1425, 0.2412, 0.8136], ["Al", 0.9054, 0.8645, 0.8688], ["O", 0.5557, 0.9145, 0.8057], ["O", 0.9536, 0.3378, 0.9176], ["O", 0.0275, 0.0423, 0.8593], ["O", 0.8305, 0.0731, 0.8162], ["O", 0.649, 0.3239, 0.9583], ["O", 0.2633, 0.8335, 0.8917], ["Zr", 0.6853, 0.1642, 0.6863], ["O", 0.7723, 0.802, 0.8434], ["O", 0.8121, 0.1314, 0.6586], ["O", 0.37, 0.7946, 0.7016], ["O", 0.6604, 0.8259, 0.9557], ["Al", 0.0411, 0.7839, 0.6778], ["O", 0.0456, 0.0178, 0.9588], ["O", 0.33, 0.4995, 0.7042], ["O", 0.7346, 0.5348, 0.711], ["O", 0.1671, 0.3113, 0.6599], ["O", 0.7965, 0.3404, 0.7128], ["Al", 0.0269, 0.5195, 0.8061], ["Al", 0.1183, 0.7843, 0.7757], ["O", 0.4952, 0.9923, 0.9586], ["Al", 0.4398, 0.4603, 0.89], ["O", 0.3508, 0.7644, 0.848], ["O", 0.0092, 0.4645, 0.6608], ["Al", 0.9959, 0.1498, 0.8343], ["Zr", 0.2127, 0.8443, 0.8471], ["O", 0.7936, 0.1581, 0.9612], ["O", 0.6399, 0.5107, 0.7642], ["O", 0.9976, 0.0243, 0.6602], ["Zr", 0.4794, 0.6832, 0.6859], ["Zr", 0.8036, 0.9473, 0.686], ["O", 0.2176, 0.8613, 0.7422], ["Al", 0.606, 0.4514, 0.6825], ["O", 0.6597, 0.3454, 0.6618], ["Zr", 0.7079, 0.178, 0.8072], ["O", 0.9881, 0.646, 0.9141], ["Al", 0.9601, 0.2069, 0.8968], ["Al", 0.3274, 0.3583, 0.7234], ["O", 0.5135, 0.1322, 0.7119], ["Al", 0.4367, 0.2256, 0.8338], ["Zr", 0.6735, 0.9986, 0.9305], ["O", 0.3348, 0.1978, 0.9614], ["O", 0.5047, 0.6352, 0.8049], ["Zr", 0.2109, 0.67, 0.7317], ["O", 0.0951, 0.4757, 0.7114], ["O", 0.8795, 0.3526, 0.8087], ["O", 0.2845, 0.6459, 0.9318], ["O", 0.1551, 0.9537, 0.6952], ["O", 0.3116, 0.1466, 0.6594], ["O", 0.3407, 0.3951, 0.7619], ["Zr", 0.0108, 0.8316, 0.9323], ["O", 0.6498, 0.7419, 0.7105], ["O", 0.7238, 0.0356, 0.7098], ["Zr", 0.3522, 0.9692, 0.689], ["O", 0.0218, 0.7968, 0.8682], ["O", 0.4425, 0.1668, 0.9099], ["O", 0.1541, 0.3286, 0.9618], ["O", 0.1796, 0.8382, 0.9571], ["O", 0.0249, 0.6632, 0.705], ["O", 0.3142, 0.4937, 0.8717], ["Zr", 0.366, 0.7045, 0.8906], ["Zr", 0.6675, 0.6598, 0.9317], ["O", 0.5241, 0.6449, 0.9018], ["O", 0.1825, 0.522, 0.8179], ["O", 0.0327, 0.6381, 0.8335], ["O", 0.7333, 0.8044, 0.7703], ["O", 0.3068, 0.6094, 0.6567], ["O", 0.9791, 0.8075, 0.7639], ["O", 0.1825, 0.1936, 0.7132], ["O", 0.2936, 0.0646, 0.8468], ["O", 0.809, 0.0449, 0.8996], ["O", 0.9125, 0.9047, 0.7176], ["Al", 0.1805, 0.2046, 0.9441], ["O", 0.8423, 0.7046, 0.96], ["Zr", 0.3562, 0.9666, 0.9254], ["Zr", 0.3724, 0.7207, 0.8037], ["Zr", 0.779, 0.7105, 0.7397], ["O", 0.1185, 0.5582, 0.8802], ["O", 0.0925, 0.178, 0.9092], ["O", 0.5068, 0.0236, 0.659], ["Zr", 0.6354, 0.3086, 0.8835], ["Al", 0.8001, 0.3055, 0.9428], ["O", 0.181, 0.9983, 0.9124], ["Al", 0.1566, 0.4538, 0.8543], ["O", 0.6942, 0.2096, 0.9115], ["O", 0.6393, 0.8279, 0.6577], ["O", 0.4797, 0.3551, 0.7122]]}, "definitions": "The barrier for holes is the channel's valence edge less the insulator's, and that for electrons is the insulator's conduction edge less the channel's. By our own rule, the glass's valence edge passes over one filled level for every 20 anions, which in oxides usually puts it 0.2 to 0.7 eV under the highest, and with nitrogen can put it further. Its conduction edge passes over up to as many empty levels that are spread over fewer than ten atoms.", "run_times": ["r²SCAN and HSE06 on the channel's crystal (4 atoms): 11 s on 16 vCPUs (Intel Xeon).", "melt, quench and vibrations of the glass with PET-MAD, 6 runs (110 atoms): 1,083 to 4,447 s each on 4 vCPUs (AMD EPYC, Intel Xeon).", "r²SCAN relaxation of the glass in the DFT code, 6 runs (110 atoms): 102 to 348 s each on 16 vCPUs (AMD EPYC, Intel Xeon).", "levels of the glass in the DFT code, once with HSE06 and twice with dielectric-dependent PBE0, 6 runs (110 atoms): 188 to 1,112 s each on 16 vCPUs (AMD EPYC, Intel Xeon).", "melt and quench of the insulator on the channel with PET-MAD, 10 runs (287 atoms): 659 to 1,828 s each on 16 vCPUs (AMD EPYC, Intel Xeon).", "r²SCAN relaxation of the stack in the DFT code, 10 runs (377 atoms): 297 to 1,353 s each on 16 vCPUs (AMD EPYC, Intel Xeon)."]}